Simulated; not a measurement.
{"material": "amorphous Si₉₂Ca₈ oxynitride with 64% N", "family": "silicate glasses and oxynitrides", "design": {"base": "Si", "second": "Ca", "second_percent": 8, "third": null, "third_percent": 0, "fourth": null, "fourth_percent": 0, "nitrogen": 64}, "nominal_atomic_percent": {"Ca": 3.26, "N": 37.93, "O": 21.33, "Si": 37.48}, "method": "One cell of this glass, which learned potentials quenched from the melt and DFT then relaxed. One cell's values scatter about the glass's. Springs kept the hot anions from pairing. So fast a quench leaves more disorder than a real glass has, and the composition may really crystallise or unmix. VASP then calculated the cells in r²SCAN+rVV10 at one k-point, without spin. A cell counts as relaxed if no force is over 0.15 eV/Å. A learned potential proposes how the ions follow a strain or a field, and directions in which it slides are pinned. That can leave one cell's modulus a fifth too high. The moduli are Voigt's averages, an upper bound. Neighbours are counted within 1.32 times the cation's usual distance to its three nearest anions, and their means are over the cations. The mean bond length averages each kind of bond's median. The formation energy is from the elements' crystals and molecules, whose runs had their own cutoff and k-meshes, with no correction. The electrons' responses are plain r²SCAN's. The spectrum is of independent electrons on a finer mesh, with the empty bands raised by HSE06's shift. Tauc's line is fitted where α is 30,000 to 200,000 per cm, and no gap is given where it ends well below the cells' lowest transitions. The index is at 633 nm, from ε∞ in a finite field, with that spectrum's dispersion.", "check_against_measurements": {"summary": "Against measurements on dense films and bulk glasses of oxides and oxynitrides, this method's mean error, and its root-mean-square error in a change, were: density 1% low and 5% (45 cases); Young's modulus 18% low and 21% (29 cases); index 1% high and 3% (34 cases); dielectric constant κ 3% low and 37% (76 cases); Tauc gap 13% low and 23% (31 cases, and 1 with no value). Over amorphous materials of all sorts, they were 1% high and 2% for 50 bond lengths, and 1% high and 13% for 53 coordination numbers. No formation energy or thermal conductivity was compared.", "properties": {"density": {"bar": "met", "least_change_taken_as_resolved": "12%"}, "Young's modulus": {"bar": "missed, with an error in a change of 21% (23% among films), against a bar of 11% and 64% for predicting no change", "least_change_taken_as_resolved": "26%"}, "refractive index": {"bar": "missed, with an error in a change of 4.1% among films, against a bar of 3.5% and 19% for predicting no change", "least_change_taken_as_resolved": "7%"}, "dielectric constant κ": {"bar": "missed, with an error in a change of 37% (45% among films), against a bar of 15% and 90% for predicting no change", "least_change_taken_as_resolved": "45%"}, "Tauc gap": {"bar": "missed, with an error in a change of 23%, against a bar of 9% and 39% for predicting no change", "least_change_taken_as_resolved": "26%"}, "mean bond length": {"bar": "missed, with an error in a change of 2.7% among films, against a bar of 2% and 22% for predicting no change", "least_change_taken_as_resolved": "4%"}, "mean coordination number": {"bar": "missed, with an error in a change of 13% (15% among films), against a bar of 10% and 69% for predicting no change", "least_change_taken_as_resolved": "17%"}}}, "atoms_in_the_cell": {"Ca": 3, "N": 38, "O": 22, "Si": 38}, "density_g_per_cm3": 2.886, "youngs_modulus_gpa": 191.588, "mean_coordination": 4.341, "mean_bond_length_angstrom": 1.826, "formation_energy_ev_per_atom": -1.727, "bulk_modulus_gpa": 129.268, "shear_modulus_gpa": 76.453, "failures": [], "structure_from_the_learned_potential": {"cubic_cell_side_angstrom": 10.614, "positions_angstrom": {"Ca": [[9.125, 6.888, 9.938], [2.326, 3.845, 7.073], [9.103, 10.358, 9.455]], "N": [[7.26, 8.712, 9.849], [0.786, 7.605, 5.992], [3.745, 7.682, 5.449], [8.622, 7.224, 5.493], [10.114, 9.782, 4.387], [0.899, 4.431, 0.146], [8.426, 4.523, 4.498], [4.894, 7.362, 8.972], [5.929, 4.908, 9.766], [1.04, 1.022, 2.828], [4.669, 5.654, 3.395], [1.835, 8.607, 3.46], [0.998, 7.275, 0.865], [0.646, 9.698, 1.406], [4.596, 0.963, 1.753], [6.307, 2.928, 5.288], [1.306, 1.978, 5.418], [5.855, 7.013, 1.009], [9.057, 3.149, 1.778], [7.334, 6.641, 3.234], [9.056, 1.924, 5.378], [6.247, 9.773, 1.648], [3.33, 6.05, 10.455], [3.026, 5.314, 5.32], [5.957, 2.717, 8.854], [5.476, 0.597, 6.859], [6.73, 8.691, 7.079], [10.177, 5.978, 8.035], [7.355, 1.34, 0.42], [10.219, 7.25, 3.395], [2.896, 3.161, 3.147], [8.828, 4.181, 9.618], [7.98, 4.015, 7.27], [2.052, 5.789, 2.527], [2.224, 6.841, 7.844], [9.405, 5.461, 1.74], [2.202, 1.981, 0.688], [1.055, 10.574, 9.867]], "O": [[2.735, 8.64, 9.968], [10.532, 3.529, 7.027], [4.509, 3.367, 0.862], [9.946, 1.198, 0.569], [9.49, 8.543, 7.49], [5.288, 0.328, 9.698], [10.501, 0.87, 7.488], [7.693, 10.293, 5.293], [8.446, 8.048, 1.355], [2.473, 0.626, 7.505], [8.489, 0.788, 2.934], [0.262, 3.698, 3.648], [7.549, 0.518, 8.028], [6.134, 6.061, 5.57], [1.196, 2.455, 8.871], [7.506, 6.738, 8.18], [5.401, 0.589, 4.23], [4.456, 9.027, 3.311], [3.772, 2.138, 5.767], [3.319, 3.576, 9.272], [2.902, 10.296, 5.09], [0.295, 8.204, 9.268]], "Si": [[5.34, 1.656, 5.486], [4.586, 6.206, 5.059], [8.598, 1.553, 1.472], [5.924, 0.549, 0.613], [0.355, 7.413, 7.75], [7.627, 6.023, 4.809], [10.099, 8.041, 4.917], [8.877, 0.417, 4.462], [9.511, 4.504, 7.942], [5.871, 6.374, 2.519], [8.882, 6.906, 2.415], [5.189, 10.405, 2.85], [10.438, 2.038, 6.317], [1.905, 3.155, 10.14], [9.405, 4.188, 3.08], [3.055, 4.863, 3.525], [4.868, 3.562, 9.886], [0.733, 9.96, 3.113], [6.902, 8.475, 0.83], [1.19, 8.859, 10.554], [2.347, 6.902, 6.136], [0.905, 0.736, 0.91], [3.188, 7.321, 9.169], [5.044, 6.259, 10.289], [1.865, 5.802, 0.76], [6.902, 10.296, 6.688], [1.211, 0.84, 8.503], [1.336, 2.445, 3.698], [7.852, 3.264, 5.638], [1.154, 7.279, 2.589], [7.18, 3.978, 8.843], [6.007, 1.087, 8.44], [3.237, 8.893, 4.357], [3.548, 2.304, 1.713], [8.174, 7.736, 7.017], [6.398, 7.999, 8.603], [9.689, 4.206, 0.539], [2.625, 0.997, 5.94]]}}, "structure_relaxed_by_dft": {"cubic_cell_side_angstrom": 10.603, "positions_angstrom": {"Ca": [[9.122, 6.878, 9.925], [2.326, 3.837, 7.068], [9.079, 10.384, 9.469]], "N": [[7.253, 8.704, 9.836], [0.786, 7.608, 5.986], [3.749, 7.685, 5.449], [8.615, 7.222, 5.486], [10.104, 9.781, 4.387], [0.896, 4.42, 0.145], [8.421, 4.521, 4.501], [4.89, 7.345, 8.955], [5.926, 4.9, 9.76], [1.051, 1.015, 2.822], [4.665, 5.636, 3.4], [1.841, 8.599, 3.456], [1.008, 7.267, 0.872], [0.627, 9.687, 1.398], [4.602, 0.96, 1.749], [6.293, 2.935, 5.283], [1.297, 1.963, 5.414], [5.846, 7.012, 1.011], [9.006, 3.158, 1.783], [7.331, 6.63, 3.227], [9.039, 1.92, 5.365], [6.255, 9.765, 1.651], [3.328, 6.039, 10.441], [3.016, 5.317, 5.318], [5.955, 2.71, 8.851], [5.461, 0.6, 6.849], [6.724, 8.683, 7.069], [10.162, 5.978, 8.018], [7.372, 1.308, 0.383], [10.209, 7.256, 3.397], [2.892, 3.148, 3.149], [8.826, 4.181, 9.608], [7.973, 4.001, 7.269], [2.046, 5.771, 2.534], [2.219, 6.854, 7.837], [9.412, 5.457, 1.744], [2.21, 1.965, 0.681], [1.031, 10.551, 9.855]], "O": [[2.732, 8.631, 9.964], [10.526, 3.525, 7.017], [4.495, 3.378, 0.865], [9.952, 1.247, 0.568], [9.487, 8.551, 7.468], [5.277, 0.316, 9.685], [10.48, 0.86, 7.478], [7.669, 10.28, 5.27], [8.438, 8.032, 1.347], [2.466, 0.597, 7.494], [8.486, 0.778, 2.917], [0.26, 3.683, 3.638], [7.542, 0.517, 8.008], [6.128, 6.056, 5.576], [1.194, 2.438, 8.862], [7.504, 6.732, 8.177], [5.387, 0.595, 4.225], [4.476, 9.003, 3.311], [3.758, 2.153, 5.768], [3.311, 3.57, 9.253], [2.901, 10.293, 5.07], [0.287, 8.186, 9.26]], "Si": [[5.325, 1.662, 5.479], [4.581, 6.202, 5.057], [8.59, 1.558, 1.466], [5.926, 0.538, 0.606], [0.356, 7.412, 7.738], [7.619, 6.02, 4.805], [10.087, 8.05, 4.918], [8.863, 0.417, 4.452], [9.506, 4.501, 7.931], [5.862, 6.364, 2.52], [8.882, 6.898, 2.414], [5.192, 10.391, 2.847], [10.419, 2.031, 6.308], [1.902, 3.145, 10.13], [9.388, 4.184, 3.084], [3.054, 4.85, 3.533], [4.861, 3.56, 9.875], [0.731, 9.944, 3.105], [6.898, 8.464, 0.828], [1.182, 8.844, 10.544], [2.346, 6.907, 6.13], [0.907, 0.735, 0.912], [3.188, 7.314, 9.162], [5.042, 6.254, 10.281], [1.869, 5.79, 0.765], [6.884, 10.283, 6.669], [1.202, 0.823, 8.493], [1.338, 2.436, 3.697], [7.84, 3.262, 5.634], [1.156, 7.265, 2.595], [7.177, 3.972, 8.843], [5.996, 1.084, 8.428], [3.245, 8.885, 4.348], [3.549, 2.297, 1.717], [8.168, 7.733, 7.008], [6.391, 7.994, 8.588], [9.678, 4.197, 0.547], [2.624, 0.995, 5.935]]}}, "run_times": ["melt and quench on the learned potential PET-MAD-S 1.6 (with VASP's single points, to correct its pressure), 6 runs (98 to 101 atoms): 5,534 to 6,002 s each on 4 vCPUs (AMD EPYC).", "r²SCAN+rVV10 relaxation in VASP, 6 runs (98 to 101 atoms): 183 to 609 s each on 16 vCPUs (AMD EPYC, Intel Xeon).", "r²SCAN response to a field in VASP, 4 runs (98 to 101 atoms): 555 to 1,166 s each on 16 vCPUs (AMD EPYC, Intel Xeon).", "r²SCAN+rVV10 force constants in VASP, 4 runs (98 to 101 atoms): 248 to 590 s each on 16 vCPUs (AMD EPYC, Intel Xeon).", "r²SCAN+rVV10 elastic constants in VASP, 6 runs (98 to 101 atoms): 522 to 1,004 s each on 16 vCPUs (AMD EPYC, Intel Xeon).", "HSE06 levels in VASP, 4 runs (98 to 101 atoms): 78 to 124 s each on 16 vCPUs (AMD EPYC, Intel Xeon).", "r²SCAN optical spectrum in VASP, 4 runs (98 to 101 atoms): 450 to 611 s each on 16 vCPUs (AMD EPYC, Intel Xeon)."]}